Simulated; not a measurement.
{"formula": "CoTaTe5", "space_group": "Cmcm", "property": "Bader charges", "method": {"name": "r²SCAN+rVV10, with Bader's analysis of the density", "program": "our DFT code", "known_error": "In our tests on over 100 crystals, our DFT code's and VASP's mean charges of an element differed by 0.01 e in the median, and by about 0.3 e at most, in perchlorates, where our DFT code's match a calculation with all the electrons."}, "notes": ["Sites are numbered by element in the order of the structure's list, and are given only where an element's atoms differ by 0.05 e or more.", "A Bader charge is not an oxidation state: in a salt it's usually smaller, and in an alloy it also counts how the atoms share the space.", "Our own script averages the atoms' charges, and gives any maximum of the density on a bond between two like atoms of a non-metal or metalloid to those atoms.", "Electrons between the atoms, as in an electride, count as an atom's unless the density has a maximum there.", "The values leave out spin–orbit coupling."], "values": {"mean_charges_e": {"Co": 0.1, "Ta": 1.35, "Te": -0.29}, "charges_of_unlike_sites_e": {"Te1": -0.41, "Te2": -0.37, "Te3": -0.15}, "mean_basin_volumes_Å3": {"Co": 12.0, "Ta": 14.8, "Te": 31.0}}, "structure": {"cell": {"a": 3.628, "b": 13.151, "c": 15.265}, "sites": [["Co", "4a", 0, 0, 0], ["Ta", "4c", 0, 0.4826, 0.25], ["Te", "4c", 0, 0.8219, 0.25], ["Te", "8f", 0, 0.0955, 0.1424], ["Te", "8f", 0, 0.3915, 0.071]], "relaxed_in": "r²SCAN+rVV10", "starting_structure": "a calculated one, made by putting other elements into a structure from the Materials Project or the Crystallography Open Database and relaxing it with the learned potential PET-OMat"}, "ground_state": {"method": "r²SCAN+rVV10", "program": "our DFT code", "energy_above_hull_meV_per_atom": 25, "magnetic_order": "none"}, "run_times": {"this_property": ["Our DFT code, r²SCAN+rVV10 single point with Bader charges (14 atoms, 324 k-points): 30 s on 16 vCPUs (AMD EPYC)."]}}